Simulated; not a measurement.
{"material": "amorphous Ge₈Se₉₂", "family": "infrared chalcogenide glasses", "design": {"base": "Se", "second": "Ge", "second_percent": 8, "third": null, "third_percent": 0, "fourth": null, "fourth_percent": 0}, "nominal_atomic_percent": {"Ge": 8.0, "Se": 92.0}, "method": "One cell of this glass, which learned potentials quenched from the melt and DFT then relaxed. One cell's values scatter about the glass's. The melts were cooled under a load, which was chosen to bring six trial glasses near their measured densities. So fast a quench leaves more disorder than a real glass has, and the composition may really crystallise or unmix. VASP then calculated the cells in r²SCAN+rVV10 at one k-point, without spin. A cell counts as relaxed if no force is over 0.15 eV/Å. A learned potential proposes how the ions follow a strain or a field, and directions in which it slides are pinned. That can leave one cell's modulus a fifth too high. The moduli are Voigt's averages, an upper bound. Neighbours are counted within 0.4 Å of the sum of their covalent radii but not across four-membered rings, and their means are over the atoms. The mean bond length averages each kind of bond's median. The formation energy is from the elements' crystals and molecules, whose runs had their own cutoff and k-meshes, with no correction. The electrons' responses are plain r²SCAN's. The spectrum is of independent electrons on a finer mesh, with the empty bands raised by HSE06's shift. Tauc's line is fitted where α is 100,000 to 400,000 per cm. The index is at 1550 nm, from that spectrum alone. The index leaves out the defects' absorption, below the Tauc gap or under 0.25 eV in r²SCAN. A nearly gapless cell's index can be a fifth from the others'.", "check_against_measurements": {"summary": "Against measurements on chalcogenide films and glasses, this method's mean error, and its root-mean-square error in a change, were: density 3% low and 4% (32 cases, and 1 with no value); Young's modulus 14% low and 20% (32 cases); index 7% high and 11% (18 cases); dielectric constant κ 4% high and 24% (8 cases, and 2 with no value); Tauc gap 22% low and 29% (27 cases). Over amorphous materials of all sorts, they were 1% high and 2% for 50 bond lengths, and 1% high and 13% for 53 coordination numbers. Between like materials the Tauc gap did no better than predicting no change. There were too few cases to judge dielectric constant κ. No formation energy or thermal conductivity was compared.", "properties": {"density": {"bar": "met", "least_change_taken_as_resolved": "10%"}, "Young's modulus": {"bar": "missed, with an error in a change of 20%, against a bar of 13% and 44% for predicting no change", "least_change_taken_as_resolved": "22%"}, "refractive index": {"bar": "missed, with an error in a change of 11%, against a bar of 3.5% and 22% for predicting no change", "least_change_taken_as_resolved": "13%"}, "mean bond length": {"bar": "missed, with an error in a change of 2.7% among films, against a bar of 2% and 22% for predicting no change", "least_change_taken_as_resolved": "4%"}, "mean coordination number": {"bar": "missed, with an error in a change of 13% (15% among films), against a bar of 10% and 69% for predicting no change", "least_change_taken_as_resolved": "17%"}}, "failed": {"Tauc gap, between like materials": "an error in a change of 29%, against a bar of 9% and 24% for predicting no change"}}, "atoms_in_the_cell": {"Ge": 8, "Se": 92}, "density_g_per_cm3": 4.159, "youngs_modulus_gpa": 11.211, "mean_coordination": 2.16, "mean_bond_length_angstrom": 2.364, "formation_energy_ev_per_atom": 0.018, "static_dielectric_constant": 8.064, "refractive_index": 2.556, "tauc_gap_ev": 1.64, "bulk_modulus_gpa": 10.312, "shear_modulus_gpa": 4.251, "electronic_dielectric_constant": 6.56, "hse06_gap_between_levels_at_gamma_ev": 2.013, "failures": [], "structure_from_the_learned_potential": {"cubic_cell_side_angstrom": 14.621, "positions_angstrom": {"Ge": [[9.994, 2.513, 5.162], [0.139, 4.588, 2.583], [10.854, 0.938, 13.014], [11.013, 6.13, 12.807], [13.66, 7.74, 10.781], [2.282, 8.618, 10.0], [0.768, 7.907, 1.739], [1.12, 14.585, 13.05]], "Se": [[12.295, 7.548, 8.851], [7.292, 5.151, 0.42], [8.975, 2.576, 2.104], [9.732, 1.401, 9.817], [10.864, 10.796, 3.004], [4.836, 12.216, 9.118], [13.73, 1.779, 0.459], [3.04, 5.618, 4.211], [1.071, 11.611, 1.188], [2.34, 6.647, 0.483], [4.491, 0.735, 12.784], [3.657, 8.808, 11.92], [13.798, 13.523, 12.211], [1.188, 0.53, 0.728], [5.414, 6.398, 7.217], [4.638, 3.82, 3.962], [5.644, 2.662, 11.94], [12.294, 14.506, 5.865], [8.406, 3.254, 9.185], [4.184, 13.809, 5.389], [13.976, 11.636, 4.853], [9.871, 8.63, 0.315], [13.966, 13.355, 8.247], [3.171, 12.193, 0.315], [5.043, 4.709, 8.815], [7.074, 1.887, 3.54], [2.559, 12.362, 9.499], [1.519, 8.8, 3.849], [12.111, 8.22, 12.492], [11.116, 3.068, 14.106], [3.958, 3.026, 7.612], [3.204, 9.509, 8.006], [1.708, 6.387, 9.343], [4.427, 4.333, 12.984], [1.584, 2.021, 11.939], [11.803, 9.672, 1.099], [0.513, 9.627, 0.093], [8.009, 12.651, 5.45], [11.801, 5.82, 5.842], [7.964, 12.75, 1.701], [12.629, 12.284, 2.963], [10.02, 4.192, 3.407], [7.662, 2.846, 5.6], [13.188, 1.992, 6.323], [4.269, 9.284, 2.201], [7.196, 10.814, 6.655], [5.407, 7.398, 11.267], [8.54, 14.176, 7.155], [9.045, 9.503, 7.22], [6.072, 13.901, 13.606], [0.335, 9.729, 10.786], [6.508, 0.651, 7.668], [11.913, 11.078, 10.063], [3.359, 7.466, 6.785], [4.773, 11.451, 2.857], [6.856, 8.522, 9.816], [9.36, 12.629, 14.477], [11.0, 7.687, 4.59], [14.095, 9.324, 4.875], [9.623, 5.229, 9.519], [8.93, 5.882, 11.671], [1.57, 1.122, 9.711], [5.161, 4.238, 0.605], [1.705, 2.981, 8.347], [1.495, 13.117, 7.424], [9.826, 12.095, 9.447], [5.518, 7.894, 3.6], [8.878, 7.836, 5.524], [3.354, 2.096, 3.044], [8.575, 9.206, 11.264], [12.463, 4.281, 12.552], [12.793, 11.287, 7.931], [13.603, 6.442, 7.161], [13.478, 6.54, 2.074], [2.536, 12.706, 12.691], [10.804, 0.522, 4.099], [1.041, 4.598, 4.82], [7.545, 8.153, 2.403], [6.83, 7.451, 0.279], [6.554, 14.587, 1.255], [8.538, 11.55, 11.302], [0.452, 5.919, 11.302], [11.152, 14.115, 0.261], [13.473, 2.567, 2.622], [8.801, 0.626, 11.852], [12.565, 0.671, 11.348], [11.185, 2.866, 7.206], [2.549, 0.845, 4.848], [10.317, 6.312, 0.471], [1.781, 4.385, 0.857], [3.321, 11.752, 4.757], [5.782, 14.312, 9.671]]}}, "structure_relaxed_by_dft": {"cubic_cell_side_angstrom": 14.632, "positions_angstrom": {"Ge": [[10.022, 2.537, 5.109], [0.115, 4.54, 2.632], [10.927, 0.999, 12.905], [11.059, 6.206, 12.734], [13.646, 7.819, 10.77], [2.308, 8.64, 10.061], [0.828, 7.864, 1.812], [1.141, 14.542, 13.032]], "Se": [[12.28, 7.528, 8.847], [7.343, 5.145, 0.324], [8.98, 2.472, 2.08], [9.742, 1.377, 9.707], [10.843, 10.871, 2.933], [4.826, 12.345, 9.269], [13.794, 1.838, 0.355], [2.964, 5.562, 4.332], [1.009, 11.552, 1.188], [2.383, 6.581, 0.558], [4.601, 0.617, 12.791], [3.645, 8.818, 12.016], [13.818, 13.542, 12.133], [1.181, 0.508, 0.691], [5.444, 6.384, 7.232], [4.566, 3.752, 3.969], [5.703, 2.596, 11.966], [12.292, 14.538, 5.814], [8.396, 3.254, 9.163], [4.29, 13.794, 5.499], [13.929, 11.647, 4.847], [9.866, 8.629, 0.287], [13.95, 13.44, 8.219], [3.127, 12.174, 0.365], [5.047, 4.708, 8.835], [7.03, 1.911, 3.497], [2.523, 12.405, 9.576], [1.542, 8.838, 3.91], [12.073, 8.343, 12.448], [11.162, 3.156, 13.965], [3.889, 3.069, 7.597], [3.345, 9.51, 8.108], [1.74, 6.41, 9.415], [4.405, 4.216, 13.0], [1.694, 1.949, 11.923], [11.788, 9.733, 1.03], [0.579, 9.524, 0.108], [7.749, 12.53, 5.487], [11.872, 5.903, 5.768], [8.123, 12.863, 1.758], [12.669, 12.293, 2.912], [10.04, 4.139, 3.293], [7.684, 2.879, 5.534], [13.206, 2.012, 6.254], [4.248, 9.212, 2.268], [7.072, 10.705, 6.81], [5.37, 7.36, 11.351], [8.39, 14.141, 7.075], [8.996, 9.491, 7.313], [6.259, 13.884, 13.626], [0.328, 9.796, 10.714], [6.429, 0.712, 7.604], [11.836, 11.219, 10.105], [3.405, 7.496, 6.843], [4.789, 11.379, 2.938], [6.827, 8.444, 9.866], [9.444, 12.734, 14.49], [11.026, 7.851, 4.663], [14.091, 9.328, 4.899], [9.652, 5.211, 9.471], [8.971, 5.93, 11.604], [1.514, 1.148, 9.661], [5.223, 4.199, 0.579], [1.651, 3.049, 8.36], [1.456, 13.02, 7.461], [9.744, 12.208, 9.452], [5.535, 7.789, 3.614], [8.89, 7.837, 5.588], [3.244, 2.027, 3.133], [8.555, 9.224, 11.259], [12.516, 4.361, 12.408], [12.739, 11.382, 7.985], [13.643, 6.468, 7.166], [13.526, 6.532, 2.114], [2.55, 12.643, 12.735], [10.774, 0.525, 4.072], [0.953, 4.566, 4.911], [7.554, 8.092, 2.417], [6.834, 7.44, 0.271], [6.513, 14.562, 1.305], [8.44, 11.588, 11.28], [0.431, 6.011, 11.36], [11.235, 14.261, 0.199], [13.458, 2.505, 2.549], [8.862, 0.614, 11.778], [12.658, 0.731, 11.251], [11.207, 2.909, 7.15], [2.605, 0.776, 5.029], [10.397, 6.334, 0.408], [1.883, 4.321, 1.055], [3.442, 11.708, 4.905], [5.716, 14.488, 9.672]]}}, "run_times": ["melt and quench on a learned NEP in LAMMPS, and an anneal on PET-MAD-S 1.6, 6 runs (100 atoms): 702 to 1,463 s each on 4 vCPUs (AMD EPYC, Intel Xeon).", "r²SCAN+rVV10 relaxation in VASP, 6 runs (100 atoms): 547 to 2,781 s each on 16 vCPUs (AMD EPYC, Intel Xeon).", "r²SCAN response to a field in VASP, with no result, 2 runs: 156 to 4,173 s each on 16 vCPUs (AMD EPYC, Intel Xeon).", "r²SCAN+rVV10 elastic constants in VASP, 6 runs (100 atoms): 641 to 1,392 s each on 16 vCPUs (AMD EPYC, Intel Xeon).", "HSE06 levels in VASP, 4 runs (100 atoms): 151 to 530 s each on 16 vCPUs (AMD EPYC, Intel Xeon).", "r²SCAN optical spectrum in VASP, 4 runs (100 atoms): 411 to 711 s each on 16 vCPUs (Intel Xeon).", "r²SCAN response to a field in VASP, 2 runs (100 atoms): 1,929 to 1,934 s each on 16 vCPUs (AMD EPYC, Intel Xeon).", "r²SCAN+rVV10 force constants in VASP, 2 runs (100 atoms): 396 to 436 s each on 16 vCPUs (AMD EPYC, Intel Xeon)."]}